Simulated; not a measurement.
{"formula": "VFeCu", "space_group": "Cmcm", "property": "plasma frequency and Fermi velocity", "method": {"name": "r²SCAN", "program": "The DFT code and BoltzTraP2 26.3.1", "known_error": "In our tests on 28 metals, its plasma frequencies missed the measured ones by 13% in the median and were mostly too high, most of all in the magnets Fe and FeSn, at 1.7 and 2.6 times the measured."}, "notes": ["BoltzTraP2 interpolated the bands from 545 irreducible k-points. The sums over the Fermi surface are at 300 K, without spin–orbit coupling. The plasma frequency is Drude's, unscreened. All electrons are taken to have one mean free path λ, which isn't calculated. Correlations that make electrons heavier are left out.", "These are the figures of the magnetic order that is given, and can change much with that order.", "The remaining notes are on the crystal's structure and ground state.", "r²SCAN puts the magnetic metals Cr, Fe and Co too low in energy beside many of their compounds, so one that has been made can seem unstable, most of all where that element is among its competing phases.", "r²SCAN can give a metal moments that are too large, or that the real one lacks, and can choose the wrong order.", "r²SCAN's large moments on V made several metals' volumes over 5% too large in our tests."], "values": {"plasma_frequency_eV": 4.37, "rms_fermi_velocity_1e5_m_per_s": 4.03, "resistivity_times_mean_free_path_1e-16_ohm_m2": 11.2, "lowest_plasma_frequency_eV": 3.1, "highest_plasma_frequency_eV": 5.23, "resistivity_times_mean_free_path_along_best_axis_1e-16_ohm_m2": 8.01, "resistivity_times_mean_free_path_along_worst_axis_1e-16_ohm_m2": 18.9, "spin_polarisation_of_current_percent": -10}, "structure": {"cell": {"a": 3.041, "b": 12.246, "c": 3.975}, "sites": [["V", "4c", 0, 0.085, 0.25], ["Fe", "4c", 0, 0.4203, 0.25], ["Cu", "4c", 0, 0.756, 0.25]], "relaxed_in": "r²SCAN", "starting_structure": "a calculated one from the Alexandria database"}, "ground_state": {"method": "r²SCAN", "program": "dft", "energy_above_hull_meV_per_atom": 128, "magnetic_order": "ferrimagnetic"}, "notes_on_the_results": {"notes": ["The plasma frequency is 5.23 eV along a, 4.50 along c and 3.10 along b, with a root mean square of 4.37.", "The resistivity times λ is 8.01 × 10⁻¹⁶ Ω m² along a, 11.2 along c and 18.9 along b, with a harmonic mean of 11.2.", "The mean plasma frequency is 2.93 eV for the majority spin and 3.24 eV for the minority spin, which add in squares. In these sums the two spins have 0.17 and 0.38 states per eV and atom, with root-mean-square velocities of 4.85 and 3.60 × 10⁵ m/s. With one relaxation time, the current's spin polarisation is 10%, in favour of the minority spin.", "The remaining notes are on the crystal's structure and ground state.", "The crystal's relaxation began in space group C2/m with 6 atoms in the primitive cell, and ended within 0.03 Å of the higher symmetry of space group Cmcm."]}, "run_times": {"this_property": ["r²SCAN single point with band energies, 3 runs (6 atoms, 1,280 k-points, spin-polarised): from 18 s (bands at 168 k-points) to 20 s (bands at 545 k-points) on 16 vCPUs (AMD EPYC), summing to 56 s.", "BoltzTraP2, band interpolation and Boltzmann transport, 2 runs (6 atoms): 12 s (16 bands, 545 irreducible k-points) and 15 s (15 bands, 168 irreducible k-points) on 4 vCPUs (Intel Xeon).", "Together these used 17 vCPU-minutes."]}}